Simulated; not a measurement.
{"formula": "YFe9Al2", "space_group": "P4/mbm", "property": "relaxed structure and formation energy", "method": {"name": "r²SCAN", "program": "dft", "known_error": "On magnetic metals in our tests, it missed measured formation enthalpies by 0.08 eV per atom and volumes by 2% on average. Its competing phases and elements may have used any of our builds. Put on one zero, their energies agreed within 0.13 meV per atom in nine of ten, but about one magnetic run in fifty ended in another state."}, "notes": ["A learned potential took the relaxation's first steps, and DFT finished it. No distortion of lower symmetry was looked for, except any that an order of spins or orbitals brings, so the crystal may be unstable against one.", "The hull is built from a list of measured and predicted phases of these elements, in the same method. Most of those were relaxed by a learned potential and then loosely by DFT, which in a few left the potential's cell as it was.", "In our tests the cohesive energies of 22 transition metals missed by 0.4 eV per atom on average, and a compound carries its elements' errors in proportion.", "The states at the Fermi level are averaged over about 0.1 eV.", "A label such as Fe1 counts that element's sites, in the structure's order.", "The formation energy is relative to hcp Y (ferromagnetic in r²SCAN, unlike the real metal; the moments lower that metal by about 40 meV per Y atom), ferromagnetic bcc Fe and fcc Al.", "Our list of phases has no other structure of this formula, so none was compared.", "r²SCAN puts the magnetic metals Cr, Fe and Co too low in energy beside many of their compounds, so one that has been made can seem unstable, most of all where that element is among its competing phases. In our tests, the formation energies of CoSb, Co₂P, Zr₂Co, HfCo₂, FeGe, FeSi and Cr₃Si lay about 0.1 to 0.2 eV per atom above measured ones, but those of Pt's alloys with Cr or Fe (CrPt₃, FePt, FePt₃ and Fe₃Pt) lay about as far below.", "r²SCAN can give a metal moments that are too large, or that the real one lacks, and can choose the wrong order."], "values": {"formation_energy_eV_per_atom": -0.071, "energy_above_hull_meV_per_atom": 78, "cohesive_energy_eV_per_atom": 4.51, "band_gap_eV": 0.0, "states_at_fermi_level_per_eV_per_atom": 0.68, "unenhanced_sommerfeld_coefficient_mJ_per_K2_per_mol_of_atoms": 1.61, "density_g_per_cm3": 6.43, "volume_Å3_per_atom": 13.89, "magnetic_order": "antiferromagnetic", "kind_of_order_is_decided_in_this_method": true, "net_moment_μB_per_formula_unit": 0.0, "dimensions_of_bonding": 3, "is_polar": false, "nearest_neighbours_Å": {"Fe–Fe": 2.41, "Fe–Al": 2.66, "Y–Fe": 3.05}, "neighbours": {"Y": "16 Fe (8 at 3.05 and 8 at 3.28 Å) and 4 Al at 3.30 Å", "Fe1": "8 Fe (4 at 2.41 and 4 at 2.45 Å) and 4 Al at 2.81 Å [icosahedron]", "Fe2": "8 Fe at 2.45 to 2.60 Å, 2 Al at 2.84 Å and 2 Y at 3.05 Å [distorted icosahedron]", "Fe3": "7 Fe (2 at 2.41, 3 at 2.46 and 2 at 2.54 Å), 3 Al (1 at 2.66 and 2 at 2.78 Å) and 2 Y at 3.28 Å [icosahedron]", "Al": "12 Fe at 2.66 to 2.84 Å, 1 Al at 2.81 Å and 2 Y at 3.30 Å"}, "lowest_mixture_of_other_formulas": [{"formula": "Fe5Al", "space_group": "C2/m", "share_of_atoms": 0.5, "formation_energy_eV_per_atom": -0.138, "structure_is_by_analogy": true}, {"formula": "Fe", "share_of_atoms": 0.333}, {"formula": "YAl", "space_group": "Pbcm", "share_of_atoms": 0.167, "formation_energy_eV_per_atom": -0.479, "structure_is_by_analogy": true}], "energy_above_that_mixture_meV_per_atom": 78}, "structure": {"cell": {"a": 8.276, "c": 4.869}, "sites": [["Y", "2a", 0, 0, 0], ["Fe", "2c", 0, 0.5, 0.5], ["Fe", "8j", 0.0673, 0.2115, 0.5], ["Fe", "8k", 0.1769, 0.6769, 0.2475], ["Al", "4g", 0.3799, 0.8799, 0]], "relaxed_in": "r²SCAN", "before_relaxation": {"source": "a calculated one from the Alexandria database", "space_group": "P4/mbm", "cell": {"a": 8.057, "c": 4.635}, "sites": [["Y", "2a", 0, 0, 0], ["Fe", "2c", 0, 0.5, 0.5], ["Fe", "8j", 0.0674, 0.2119, 0.5], ["Fe", "8k", 0.1762, 0.6762, 0.2314], ["Al", "4g", 0.3796, 0.8796, 0]]}}, "run_times": {"relaxation_and_ground_state": ["The learned potential PET-OMat, first guess at the structure, which DFT may not use (24 atoms): 14 s on 4 vCPUs (AMD EPYC).", "r²SCAN single point, 2 runs (24 atoms): 37 s (128 k-points, light settings) and 44 s (45 k-points, spin-polarised) on 4 vCPUs (Intel Xeon).", "r²SCAN single point, 89 runs (spin-polarised): from 15 s to 3.7 min (both of those: 24 atoms, 128 k-points, light settings) on 16 vCPUs (Intel Xeon), summing to 82 min.", "r²SCAN relaxation, 5 runs (spin-polarised): from 31 s (24 atoms, 128 k-points, 2 steps) to 1.9 min (24 atoms, 128 k-points, 6 steps) on 16 vCPUs (Intel Xeon), summing to 6.2 min.", "r²SCAN single point, 2 runs (24 atoms, 128 k-points, spin-polarised, light settings): 39 to 52 s each on 16 vCPUs (Intel Xeon).", "r²SCAN single point (24 atoms, 128 k-points, spin-polarised, light settings): 7.2 min on 32 vCPUs (Intel Xeon).", "r²SCAN single point, with its SCF unconverged (24 atoms, 128 k-points, spin-polarised, light settings): 11 min on 16 vCPUs (Intel Xeon).", "r²SCAN single point with band energies (48 atoms, 150 k-points, bands at 58 k-points, spin-polarised): 2.4 min on 16 vCPUs (Intel Xeon).", "Together these used 31 vCPU-hours."]}}